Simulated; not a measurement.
{"series": "on several surfaces: first TiCl₄ binds at X–H and loses Cl as HCl; and in this step the grafted group loses Cl as HCl to another X–H", "what_changes": "the surface", "about": "These values are gathered from the members' own records, and the series may have further members that aren't given here. A pair of members is compared in the methods that have both. The methods disagree on it if two put it in opposite orders, each by more than any stated margin, and it's otherwise too close to tell if one is within that margin. Signs are counted likewise. A percentage is null where the mean size is within the margin. Agreement between methods doesn't show that they're right.", "quantities": [{"quantity": "the barrier from the lowest earlier minimum on the surface to the saddle, in eV", "methods_and_checks": ["Plane-wave PAW DFT on slabs in the DFT code, with no zero-point terms. A learned potential proposed the structures, r²SCAN+rVV10 converged them, and any other method is a single point on those. This sort of step missed our check against measurements. Against 4 measured apparent activation energies, of silanes with silica's OH and of water with Al–CH₃, with zero-point terms added, r²SCAN+rVV10 was off by 0.27 eV on average (31% of their mean size), and too low in 2. On the same structures the error was 0.26 eV (30%) in HSE06-D3(BJ), 0.28 eV (33%) in rev-vdW-DF2, 0.48 eV (56%) in RPBE. Of 5 differences over 0.3 eV between those cases, r²SCAN+rVV10 had the right sign in 3, and was off by 0.45 eV (55%) on average. One reference was measured in supercritical CO₂, and one is our slope through two measured rates. No barrier of a metal precursor, or on a nitride, was checked. As a rough test of energies, one molecule's ligand exchanges in r²SCAN+rVV10 released this share of a whole cycle's measured heat, which includes the film's condensation: 72% for Al₂O₃. RPBE has no dispersion term, so can put a state that dispersion binds, as it does a large adsorbed molecule, far too high. The methods' agreement is therefore also counted without it."], "members": [{"member": "TiN(111), with a full layer of NH in the places of the next N", "r²SCAN+rVV10": 0.63, "rev-vdW-DF2": 0.55, "RPBE": 0.48}, {"member": "amorphous Ta₂O₅ with 4.7 OH per nm²", "note": "Its own record lists a doubt. Its step draws two distant sites together, and its energies may be far lower at a closer pair. It lies at whichever site of one amorphous patch its own search chose, so a difference from another member can be that of their sites.", "r²SCAN+rVV10": 0.79, "HSE06-D3(BJ)": 0.76, "rev-vdW-DF2": 0.71, "RPBE": 0.42, "ωB97M-V": 0.9}, {"member": "hydroxylated anatase TiO₂(001), with 4.7 terminal OH per nm²", "r²SCAN+rVV10": 0.55, "HSE06-D3(BJ)": 0.47, "rev-vdW-DF2": 0.38, "RPBE": -0.07, "ωB97M-V": 0.69}, {"member": "hydroxylated hexagonal La₂O₃(0001), with 10.0 OH per nm²", "note": "The path rises with no saddle."}, {"member": "hydroxylated α-Al₂O₃(0001), with 15.3 bridging OH per nm²", "r²SCAN+rVV10": 1.08, "HSE06-D3(BJ)": 1.1, "rev-vdW-DF2": 0.99, "RPBE": 0.93, "ωB97M-V": 1.17}], "agreement": {"margin": 0.03, "all methods but RPBE": {"on_each_member's_sign": {"agree": 4, "disagree": 0}, "on_each_pair's_order": {"agree": 6, "disagree": 0}}, "all methods": {"on_each_member's_sign": {"agree": 3, "disagree": 1}, "on_each_pair's_order": {"agree": 5, "disagree": 1}}, "rev-vdW-DF2 against r²SCAN+rVV10": {"on_each_member's_sign": {"agree": 4, "disagree": 0}, "on_each_pair's_order": {"agree": 6, "disagree": 0}, "mean_difference": -0.105, "mean_absolute_difference_as_percent_of_the_mean_size": 13.8, "mean_absolute_difference_in_changes_between_members_as_percent_of_their_mean_size": 16.0}, "HSE06-D3(BJ) against r²SCAN+rVV10": {"on_each_member's_sign": {"agree": 3, "disagree": 0}, "on_each_pair's_order": {"agree": 3, "disagree": 0}, "mean_difference": -0.03, "mean_absolute_difference_as_percent_of_the_mean_size": 5.4, "mean_absolute_difference_in_changes_between_members_as_percent_of_their_mean_size": 18.9}, "ωB97M-V against r²SCAN+rVV10": {"on_each_member's_sign": {"agree": 3, "disagree": 0}, "on_each_pair's_order": {"agree": 3, "disagree": 0}, "mean_difference": 0.113, "mean_absolute_difference_as_percent_of_the_mean_size": 14.0, "mean_absolute_difference_in_changes_between_members_as_percent_of_their_mean_size": 9.4}, "RPBE against r²SCAN+rVV10": {"on_each_member's_sign": {"agree": 3, "disagree": 1}, "on_each_pair's_order": {"agree": 5, "disagree": 1}, "mean_difference": -0.323, "mean_absolute_difference_as_percent_of_the_mean_size": 42.3, "mean_absolute_difference_in_changes_between_members_as_percent_of_their_mean_size": 93.1}}}, {"quantity": "the largest rise on the whole way from the reactants to the products, any desorption included, in eV", "methods_and_checks": ["Plane-wave PAW DFT on slabs in the DFT code, with no zero-point terms. A learned potential proposed the structures, r²SCAN+rVV10 converged them, and any other method is a single point on those. This sort of step missed our check against measurements. Against 4 measured apparent activation energies, of silanes with silica's OH and of water with Al–CH₃, with zero-point terms added, r²SCAN+rVV10 was off by 0.27 eV on average (31% of their mean size), and too low in 2. On the same structures the error was 0.26 eV (30%) in HSE06-D3(BJ), 0.28 eV (33%) in rev-vdW-DF2, 0.48 eV (56%) in RPBE. Of 5 differences over 0.3 eV between those cases, r²SCAN+rVV10 had the right sign in 3, and was off by 0.45 eV (55%) on average. One reference was measured in supercritical CO₂, and one is our slope through two measured rates. No barrier of a metal precursor, or on a nitride, was checked. As a rough test of energies, one molecule's ligand exchanges in r²SCAN+rVV10 released this share of a whole cycle's measured heat, which includes the film's condensation: 72% for Al₂O₃. RPBE has no dispersion term, so can put a state that dispersion binds, as it does a large adsorbed molecule, far too high. The methods' agreement is therefore also counted without it."], "members": [{"member": "TiN(111), with a full layer of NH in the places of the next N", "r²SCAN+rVV10": 0.99, "rev-vdW-DF2": 0.85, "RPBE": 0.48}, {"member": "amorphous Ta₂O₅ with 4.7 OH per nm²", "note": "Its own record lists a doubt. Its step draws two distant sites together, and its energies may be far lower at a closer pair. It lies at whichever site of one amorphous patch its own search chose, so a difference from another member can be that of their sites.", "r²SCAN+rVV10": 0.79, "HSE06-D3(BJ)": 0.76, "rev-vdW-DF2": 0.71, "RPBE": 0.42, "ωB97M-V": 0.9}, {"member": "hydroxylated anatase TiO₂(001), with 4.7 terminal OH per nm²", "r²SCAN+rVV10": 0.55, "HSE06-D3(BJ)": 0.47, "rev-vdW-DF2": 0.38, "RPBE": 0.0, "ωB97M-V": 0.69}, {"member": "hydroxylated hexagonal La₂O₃(0001), with 10.0 OH per nm²", "note": "No saddle was found.", "r²SCAN+rVV10": 1.53, "HSE06-D3(BJ)": 1.5, "rev-vdW-DF2": 1.28, "RPBE": 0.64, "ωB97M-V": 1.54}, {"member": "hydroxylated α-Al₂O₃(0001), with 15.3 bridging OH per nm²", "r²SCAN+rVV10": 1.38, "HSE06-D3(BJ)": 1.32, "rev-vdW-DF2": 1.22, "RPBE": 0.93, "ωB97M-V": 1.29}], "agreement": {"margin": 0.03, "all methods but RPBE": {"on_each_member's_sign": {"agree": 5, "disagree": 0}, "on_each_pair's_order": {"agree": 10, "disagree": 0}}, "all methods": {"on_each_member's_sign": {"agree": 4, "disagree": 0, "too_close_to_tell": 1}, "on_each_pair's_order": {"agree": 9, "disagree": 1}}, "rev-vdW-DF2 against r²SCAN+rVV10": {"on_each_member's_sign": {"agree": 5, "disagree": 0}, "on_each_pair's_order": {"agree": 10, "disagree": 0}, "mean_difference": -0.16, "mean_absolute_difference_as_percent_of_the_mean_size": 15.3, "mean_absolute_difference_in_changes_between_members_as_percent_of_their_mean_size": 14.5}, "HSE06-D3(BJ) against r²SCAN+rVV10": {"on_each_member's_sign": {"agree": 4, "disagree": 0}, "on_each_pair's_order": {"agree": 6, "disagree": 0}, "mean_difference": -0.05, "mean_absolute_difference_as_percent_of_the_mean_size": 4.7, "mean_absolute_difference_in_changes_between_members_as_percent_of_their_mean_size": 5.1}, "ωB97M-V against r²SCAN+rVV10": {"on_each_member's_sign": {"agree": 4, "disagree": 0}, "on_each_pair's_order": {"agree": 6, "disagree": 0}, "mean_difference": 0.0425, "mean_absolute_difference_as_percent_of_the_mean_size": 8.2, "mean_absolute_difference_in_changes_between_members_as_percent_of_their_mean_size": 22.4}, "RPBE against r²SCAN+rVV10": {"on_each_member's_sign": {"agree": 4, "disagree": 0, "too_close_to_tell": 1}, "on_each_pair's_order": {"agree": 9, "disagree": 1}, "mean_difference": -0.554, "mean_absolute_difference_as_percent_of_the_mean_size": 52.9, "mean_absolute_difference_in_changes_between_members_as_percent_of_their_mean_size": 44.7}}}, {"quantity": "the reaction energy, in eV", "methods_and_checks": ["Plane-wave PAW DFT on slabs in the DFT code, with no zero-point terms. A learned potential proposed the structures, r²SCAN+rVV10 converged them, and any other method is a single point on those. This sort of step missed our check against measurements. Against 4 measured apparent activation energies, of silanes with silica's OH and of water with Al–CH₃, with zero-point terms added, r²SCAN+rVV10 was off by 0.27 eV on average (31% of their mean size), and too low in 2. On the same structures the error was 0.26 eV (30%) in HSE06-D3(BJ), 0.28 eV (33%) in rev-vdW-DF2, 0.48 eV (56%) in RPBE. Of 5 differences over 0.3 eV between those cases, r²SCAN+rVV10 had the right sign in 3, and was off by 0.45 eV (55%) on average. One reference was measured in supercritical CO₂, and one is our slope through two measured rates. No barrier of a metal precursor, or on a nitride, was checked. As a rough test of energies, one molecule's ligand exchanges in r²SCAN+rVV10 released this share of a whole cycle's measured heat, which includes the film's condensation: 72% for Al₂O₃. RPBE has no dispersion term, so can put a state that dispersion binds, as it does a large adsorbed molecule, far too high. The methods' agreement is therefore also counted without it."], "members": [{"member": "TiN(111), with a full layer of NH in the places of the next N", "r²SCAN+rVV10": 0.99, "rev-vdW-DF2": 0.85, "RPBE": 0.23}, {"member": "amorphous Ta₂O₅ with 4.7 OH per nm²", "note": "Its own record lists a doubt. Its step draws two distant sites together, and its energies may be far lower at a closer pair. It lies at whichever site of one amorphous patch its own search chose, so a difference from another member can be that of their sites.", "r²SCAN+rVV10": 0.67, "HSE06-D3(BJ)": 0.63, "rev-vdW-DF2": 0.52, "RPBE": -0.21, "ωB97M-V": 0.59}, {"member": "hydroxylated anatase TiO₂(001), with 4.7 terminal OH per nm²", "r²SCAN+rVV10": 0.46, "HSE06-D3(BJ)": 0.33, "rev-vdW-DF2": 0.25, "RPBE": -0.58, "ωB97M-V": 0.36}, {"member": "hydroxylated hexagonal La₂O₃(0001), with 10.0 OH per nm²", "r²SCAN+rVV10": 1.53, "HSE06-D3(BJ)": 1.5, "rev-vdW-DF2": 1.28, "RPBE": 0.64, "ωB97M-V": 1.54}, {"member": "hydroxylated α-Al₂O₃(0001), with 15.3 bridging OH per nm²", "r²SCAN+rVV10": 1.02, "HSE06-D3(BJ)": 0.98, "rev-vdW-DF2": 0.88, "RPBE": 0.38, "ωB97M-V": 0.93}], "agreement": {"margin": 0.03, "all methods but RPBE": {"on_each_member's_sign": {"agree": 5, "disagree": 0}, "on_each_pair's_order": {"agree": 9, "disagree": 0, "too_close_to_tell": 1}}, "all methods": {"on_each_member's_sign": {"agree": 3, "disagree": 2}, "on_each_pair's_order": {"agree": 9, "disagree": 0, "too_close_to_tell": 1}}, "rev-vdW-DF2 against r²SCAN+rVV10": {"on_each_member's_sign": {"agree": 5, "disagree": 0}, "on_each_pair's_order": {"agree": 9, "disagree": 0, "too_close_to_tell": 1}, "mean_difference": -0.178, "mean_absolute_difference_as_percent_of_the_mean_size": 19.1, "mean_absolute_difference_in_changes_between_members_as_percent_of_their_mean_size": 11.6}, "HSE06-D3(BJ) against r²SCAN+rVV10": {"on_each_member's_sign": {"agree": 4, "disagree": 0}, "on_each_pair's_order": {"agree": 6, "disagree": 0}, "mean_difference": -0.06, "mean_absolute_difference_as_percent_of_the_mean_size": 6.5, "mean_absolute_difference_in_changes_between_members_as_percent_of_their_mean_size": 8.4}, "ωB97M-V against r²SCAN+rVV10": {"on_each_member's_sign": {"agree": 4, "disagree": 0}, "on_each_pair's_order": {"agree": 6, "disagree": 0}, "mean_difference": -0.065, "mean_absolute_difference_as_percent_of_the_mean_size": 7.6, "mean_absolute_difference_in_changes_between_members_as_percent_of_their_mean_size": 9.6}, "RPBE against r²SCAN+rVV10": {"on_each_member's_sign": {"agree": 3, "disagree": 2}, "on_each_pair's_order": {"agree": 9, "disagree": 0, "too_close_to_tell": 1}, "mean_difference": -0.842, "mean_absolute_difference_as_percent_of_the_mean_size": 90.1, "mean_absolute_difference_in_changes_between_members_as_percent_of_their_mean_size": 37.3}}}]}